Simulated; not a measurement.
{"formula": "Mg3HgS4", "space_group": "P-43m", "property": "effective masses", "method": {"name": "r²SCAN without spin–orbit coupling or phonons, as the bare bands' conductivity masses, averaged over each edge's carriers at 300 K", "program": "The DFT code and BoltzTraP2 26.3.1", "known_error": "In our tests against HSE06 with spin–orbit coupling, r²SCAN's mean masses were 8% off for the electrons of 12 semiconductors and 13% off for the holes of nine, which were mostly too light."}, "notes": ["The distance to the next band is the least at one k-point, among the states within 0.1 eV of the edge.", "Spin–orbit coupling on its heavy atoms can change the masses markedly.", "Spin–orbit coupling splits a degenerate valence top, and in our tests on nine cubic crystals made the holes' density-of-states mass 1.8 times lighter.", "The remaining notes are on the crystal's structure and ground state.", "The gap in r²SCAN is typically 20 to 30% too narrow, by our tests."], "values": {"electron_mass_mₑ": 0.24, "electron_density_of_states_mass_mₑ": 0.24, "effective_density_of_conduction_states_at_300_K_per_cm3": 2.9e+18, "conduction_bottom_at": "Γ", "distance_to_the_next_conduction_band_eV": 1.75, "hole_mass_mₑ": 1.4, "hole_density_of_states_mass_mₑ": 5.4, "effective_density_of_valence_states_at_300_K_per_cm3": 3.1e+20, "valence_top_at": "Γ", "distance_to_the_next_valence_band_eV": 0.0}, "structure": {"cell": {"a": 5.724}, "sites": [["Mg", "3c", 0, 0.5, 0.5], ["Hg", "1a", 0, 0, 0], ["S", "4e", 0.2587, 0.2587, 0.2587]], "relaxed_in": "r²SCAN", "starting_structure": "a calculated one, made by putting other elements into a structure from the Materials Project or the Crystallography Open Database and relaxing it with the learned potential PET-OMat"}, "ground_state": {"method": "r²SCAN", "program": "dft", "energy_above_hull_meV_per_atom": 34, "magnetic_order": "none"}, "notes_on_the_results": {"notes": ["Three bands meet at the valence top."]}, "run_times": {"this_property": ["r²SCAN single point with band energies, 3 runs (8 atoms, 54 k-points): from 9 s (bands at 20 k-points) to 14 s (bands at 108 k-points) on 4 vCPUs (AMD EPYC), summing to 35 s.", "r²SCAN single point with band energies, 3 runs (8 atoms, 54 k-points): from 8 s to 9 s (both of those: bands at 320 k-points) on 16 vCPUs (AMD EPYC), summing to 26 s.", "BoltzTraP2, band interpolation and Boltzmann transport (8 atoms, 4 bands, 388 irreducible k-points): 22 s on 4 vCPUs (AMD EPYC).", "Together these used 11 vCPU-minutes."]}}